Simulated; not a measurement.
{"formula": "Sr3CoNbO7", "space_group": "P1", "property": "effective masses", "method": {"name": "r²SCAN+U without spin–orbit coupling or phonons, as the bare bands' conductivity masses, averaged over each edge's carriers at 300 K", "program": "The DFT code and BoltzTraP2 26.3.1", "known_error": "We have no test on magnets, whose masses depend strongly on the functional and the U."}, "notes": ["A carrier's mass is the harmonic mean over directions.", "The distance to the next band is the least at one k-point, among the states within 0.1 eV of the edge.", "The moments are held in their order, which a real crystal may have lost at 300 K. Another order, even of nearly the same energy, can halve or double a heavy mass.", "Values are capped at 50 mₑ. A heavier mass is only rough, and the interpolation's noise can make it far too light.", "These masses can depend strongly on the U, and with the same U two codes differed by a quarter in one of our tests. Real carriers in such a crystal may hop as small polarons, which are left out.", "The remaining notes are on the crystal's structure and ground state.", "In our tests on oxides, the gap in r²SCAN with a U missed measured ones by 0.5 eV on average, and was about as often too wide as too narrow.", "r²SCAN+U can choose the wrong magnetic order, or give one to a crystal that really has none."], "caution": "Some of these results are doubtful; see the notes after them.", "values": {"electron_mass_mₑ": 0.46, "electron_masses_by_direction_mₑ": {"normal to the ab plane": "over 50", "across that direction": 0.31}, "electron_density_of_states_mass_mₑ": 1.2, "effective_density_of_conduction_states_at_300_K_per_cm3": 3.1e+19, "distance_to_the_next_conduction_band_of_its_spin_eV": 0.76, "hole_mass_mₑ": 1.1, "hole_masses_by_direction_mₑ": {"along a": 0.64, "at 11° from the normal to the ac plane": 0.94, "normal to the ab plane": "over 50"}, "hole_density_of_states_mass_mₑ": 2.9, "effective_density_of_valence_states_at_300_K_per_cm3": 1.2e+20, "distance_to_the_next_valence_band_of_its_spin_eV": 0.0}, "structure": {"cell": {"a": 7.861, "b": 8.794, "c": 10.918, "alpha": 94.63, "beta": 100.38, "gamma": 116.54}, "sites": [["Sr", "1a", 0, 0, 0], ["Sr", "1a", 0.0308, 0.6873, 0.7471], ["Sr", "1a", 0.1639, 0.107, 0.4208], ["Sr", "1a", 0.2512, 0.5027, -0.0001], ["Sr", "1a", 0.2834, 0.1882, 0.748], ["Sr", "1a", 0.4069, 0.605, 0.4179], ["Sr", "1a", 0.5017, 1.0021, 0.0014], ["Sr", "1a", 0.5313, 0.6885, 0.7475], ["Sr", "1a", 0.6523, 0.1058, 0.42], ["Sr", "1a", 0.7514, 0.5015, 0.0013], ["Sr", "1a", 0.7793, 0.1894, 0.748], ["Sr", "1a", 0.9076, 0.6068, 0.4172], ["Co", "1a", 0.0972, 0.3982, 0.5913], ["Co", "1a", 0.348, 0.8988, 0.5941], ["Co", "1a", 0.599, 0.401, 0.5939], ["Co", "1a", 0.8479, 0.9003, 0.5916], ["Nb", "1a", 0.1968, 0.7987, 0.1895], ["Nb", "1a", 0.4462, 0.2989, 0.1893], ["Nb", "1a", 0.6973, 0.7996, 0.19], ["Nb", "1a", 0.9472, 0.2981, 0.1897], ["O", "1a", 0.0208, 0.3378, 0.3686], ["O", "1a", 0.0721, 0.547, 0.1834], ["O", "1a", 0.1004, 0.8936, 0.5756], ["O", "1a", 0.1235, 0.7485, 0.9952], ["O", "1a", 0.1607, 0.4376, 0.7781], ["O", "1a", 0.1904, 0.2947, 0.1717], ["O", "1a", 0.2078, 0.6302, 0.5722], ["O", "1a", 0.265, 0.8464, 0.3686], ["O", "1a", 0.3157, 0.0461, 0.1786], ["O", "1a", 0.3531, 0.3979, 0.5784], ["O", "1a", 0.3839, 0.2523, 0.9949], ["O", "1a", 0.4133, 0.9354, 0.7815], ["O", "1a", 0.4448, 0.7989, 0.1808], ["O", "1a", 0.4698, 0.1473, 0.5833], ["O", "1a", 0.5035, 0.3407, 0.3682], ["O", "1a", 0.5675, 0.5476, 0.1835], ["O", "1a", 0.5806, 0.8931, 0.5751], ["O", "1a", 0.6221, 0.7471, 0.995], ["O", "1a", 0.6772, 0.4581, 0.7811], ["O", "1a", 0.6968, 0.2989, 0.1886], ["O", "1a", 0.7227, 0.6587, 0.5723], ["O", "1a", 0.7675, 0.8493, 0.369], ["O", "1a", 0.8191, 0.0453, 0.1759], ["O", "1a", 0.8312, 0.3963, 0.5718], ["O", "1a", 0.8664, 0.2527, 0.9951], ["O", "1a", 0.9216, 0.9544, 0.7784], ["O", "1a", 0.9419, 0.7934, 0.1802], ["O", "1a", 0.9652, 0.1447, 0.5732]], "relaxed_in": "r²SCAN+U (U = 2.3 eV on Co)", "starting_structure": "a calculated one from the Materials Project"}, "ground_state": {"method": "r²SCAN+U", "program": "dft", "energy_above_hull_meV_per_atom": 42, "magnetic_order": "antiferromagnetic", "kind_of_order_is_decided_in_this_method": false}, "notes_on_the_results": {"notes": ["Electrons: over 11000 mₑ normal to the ab plane and 0.31 across that direction, with a harmonic mean of 0.46. Their density-of-states mass, with all bands and valleys, is 1.15 mₑ. At the edge's own wavevector, the next band of its spin lies 0.98 eV higher. Among the states within 0.1 eV of the edge, that vertical distance falls to about 0.76 eV.", "Holes: 0.64 mₑ along a, 0.94 at 11° from the normal to the ac plane and 310 normal to the ab plane, with a harmonic mean of 1.14. Their density-of-states mass, with all bands and valleys, is 2.91 mₑ. Two bands of one spin meet at the edge, to within 5 meV.", "The gap of these bands, 0.56 eV, is well under HSE06's, 1.48, but HSE06 can overstate the gaps of such compounds, so either may be the nearer.", "The real crystal may be a metal, without these band edges.", "The magnetic cell is twice as large as the crystal's primitive cell. That folds the bands, so the next band can be the same one, brought from another wavevector.", "The remaining notes are on the crystal's structure and ground state.", "Another structure of this formula, one from the Materials Project in space group Aea2, lies 10 meV per atom below the crystal."]}, "run_times": {"this_property": ["r²SCAN+U single point with band energies, 12 runs (96 atoms, 36 k-points, spin-polarised): from 5.2 min (bands at 28 k-points) to 43 min (bands at 108 k-points) on 16 vCPUs, summing to 3.4 h.", "BoltzTraP2, band interpolation and Boltzmann transport (96 atoms, 12 bands, 636 irreducible k-points): 18 s on 4 vCPUs (AMD EPYC).", "Together these used 55 vCPU-hours."]}}